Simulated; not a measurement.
{"formula": "AgCuZnSiTe4", "space_group": "I-4", "property": "point defect", "of": {"defect": "Zn on Cu's site"}, "method": {"name": "r²SCAN+rVV10 supercell at one k-point, searched from several starting structures in PBEsol, corrected for its size, and set against HSE06's band edges", "program": "VASP 6.6.1, with our DFT code for the band edges and the permittivity, and pydefect 0.10.1 for the correction", "known_error": "This sort of defect wasn't checked systematically, but donors' levels deeper than 0.1 eV were 0.4 eV from measured ones on average, and anion vacancies' 0.6 eV; formation energies were 0.5 eV off for Schottky and Frenkel pairs, nearly all in halides, and a like calculation of neutral oxygen vacancies was 0.8 eV off."}, "notes": ["Charges from +1 to −1 were calculated, in a supercell of 48 atoms whose images lie 11.3 Å apart. There, at one mean-value k-point, away from Γ, VASP relaxed seven defect structures with PBEsol, and then, with r²SCAN+rVV10, the best at each charge that the defect held. A relaxation stops, often at its first step in the second functional, once it is predicted to gain under 4 meV more in the first or 8 meV in the second, and that gain is counted. One that runs out of steps may have up to 50 meV left. The size correction (after Kumagai and Oba) uses a static permittivity of 11.1 to 11.9 by axis, from our DFT code's perturbation theory with r²SCAN. That functional gives this crystal a direct gap of only 0.48 eV, so the permittivity is a rough one, from a coarse k-mesh that avoids the points of high symmetry.", "Only the nearest neighbours are listed, so longer bonds may be left out.", "The remaining notes are on the crystal's structure and ground state.", "The ground state's two gaps alone don't show whether spin–orbit coupling has inverted the bands.", "r²SCAN+rVV10 puts Cu's and Ag's filled d levels too high, so such a compound's gap is typically 0.6 to 1.1 eV too narrow, and can close.", "With spin–orbit coupling a gap in r²SCAN+rVV10 is usually too narrow, unless the bands are inverted, so it needn't be nearer the real one than the gap without."], "caution": "Some of these results are doubtful; see the notes after them.", "values": {"host_band_gap_eV": 0.98, "stable_charges": [1, 0], "further_charges_may_be_stable": true, "transition_levels": [{"charges": "+1/0", "above_valence_band_eV": 0.97, "below_conduction_band_eV": 0.01, "kind": "shallow donor"}], "formation_energy_with_fermi_level_at_valence_band_top_eV": {"+1": 0.12, "0": 1.09}, "formation_energy_with_fermi_level_in_mid_gap_eV": 0.61, "growth_for_these_energies": {"favours_the_defect": "most", "chemical_potentials_from_elements_at_0_K_eV": {"Zn": -1.06, "Cu": -0.22}, "in_equilibrium_with": ["the phases into which the crystal would decompose, in its place", "solid Si₂Te₃ from our own calculations", "solid SiTe₂ (structure by analogy)", "solid ZnTe from the Materials Project", "solid Cu₃SiTe₄ from Alexandria"]}}, "structure": {"cell": {"a": 6.038, "c": 12.176}, "sites": [["Ag", "2a", 0, 0, 0], ["Cu", "2b", 0, 0, 0.5], ["Zn", "2c", 0, 0.5, 0.25], ["Si", "2d", 0, 0.5, 0.75], ["Te", "8g", 0.228, 0.2461, 0.6266]], "relaxed_in": "r²SCAN+rVV10", "starting_structure": "a calculated one from the Open Quantum Materials Database"}, "ground_state": {"method": "r²SCAN+rVV10", "program": "our DFT code", "energy_above_hull_meV_per_atom": 28, "magnetic_order": "none"}, "notes_on_the_results": {"notes": ["Aligned by the mean electrostatic potential, HSE06's valence-band top lies 0.36 eV below r²SCAN+rVV10's, and its conduction-band bottom 0.16 eV above r²SCAN+rVV10's, whose gap is 0.46 eV with the supercell's settings. These values leave out spin–orbit coupling, which narrows the ground state's gap by 0.17 eV. Unless it is said below, a deep level stays put while those edges move, so its depth changes by that edge's shift.", "The level (+1/0) is shallow: no deeper state of its electron was found by a search that began in PBEsol, and a hydrogen-like model with a calculated band mass of 0.13 free-electron masses binds it by roughly 0.013 eV.", "At a charge of +1, it has 4 Te at 2.63 Å, where Cu had 4 Te at 2.55 Å.", "These energies put the crystal 28 meV per atom above its competing phases of other formulas, which is within the functional's error, so it is taken as level with them, which narrows the chemical potentials' range or fixes them.", "At a charge of −1 the extra electrons spread widely from each of the search's usual starting structures that settled in PBEsol, whose conduction band lies too low. So two distorted starting structures were relaxed again at a k-point where that band lies 0.37 eV higher. None gave a settled structure with those electrons localised in the gap. A DX centre isn't ruled out."]}, "run_times": {"this_property": ["Our DFT code, r²SCAN single point, 2 runs (8 atoms): 7 s (4×4×4 k-mesh) and 31 s (200 k-points) on 4 vCPUs (Intel Xeon).", "Our DFT code, r²SCAN single point with band energies, 3 runs (8 atoms): from 6 s (5×5×5 k-mesh, bands at 3 k-points) to 46 s (5×5×5 k-mesh, bands at 97 k-points) on 4 vCPUs, summing to 63 s.", "Our DFT code, HSE06 single point with band energies (8 atoms, 75 k-points, bands at 2 k-points): 2.1 min on 16 vCPUs (AMD EPYC).", "Our DFT code, HSE06 single point (8 atoms, 75 k-points): 58 s on 16 vCPUs (AMD EPYC).", "Our DFT code, r²SCAN DFPT permittivity and Born charges with their ground state (8 atoms, 4×4×4 k-mesh): 3.7 min on 16 vCPUs (AMD EPYC).", "Our DFT code, r²SCAN DFPT Γ-point phonons with their ground state (8 atoms, 4×4×4 k-mesh): 13 min on 16 vCPUs (AMD EPYC).", "pydefect, finite-size charge corrections, 6 runs: 1 to 2 s each on 4 vCPUs (AMD EPYC), summing to 11 s.", "Its runs, timed or not, include those on the perfect crystal, and any on an element, but not those behind its hull of competing phases."]}}